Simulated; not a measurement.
{"formula": "KLi2AcSb2", "space_group": "P-3m1", "property": "Bader charges", "method": {"name": "r²SCAN+rVV10, with Bader's analysis of the density", "program": "our DFT code", "known_error": "In our tests on over 100 crystals, our DFT code's and VASP's mean charges of an element differed by 0.01 e in the median, and by about 0.3 e at most, in perchlorates, where our DFT code's match a calculation with all the electrons."}, "notes": ["A Bader charge is not an oxidation state: in a salt it's usually smaller, and in an alloy it also counts how the atoms share the space.", "Our own script averages the atoms' charges, and gives any maximum of the density on a bond between two like atoms of a non-metal or metalloid to those atoms.", "The values leave out spin–orbit coupling.", "The remaining notes are on the crystal's structure and ground state.", "Without spin–orbit coupling, a narrow gap in r²SCAN+rVV10 of a compound of Sb, Te, Hg or Tl can be too wide as well as too narrow.", "With spin–orbit coupling a gap in r²SCAN+rVV10 is usually too narrow, so it needn't be nearer the real one than the gap without."], "structure": {"cell": {"a": 4.808, "c": 8.966}, "sites": [["K", "1a", 0, 0, 0], ["Li", "2d", "1/3", "2/3", 0.2363], ["Ac", "1b", 0, 0, 0.5], ["Sb", "2d", "1/3", "2/3", 0.725]], "relaxed_in": "r²SCAN+rVV10", "starting_structure": "a calculated one from the Alexandria database"}, "values": {"mean_charges_e": {"K": 0.74, "Li": 0.86, "Ac": 1.74, "Sb": -2.1}, "mean_basin_volumes_Å3": {"K": 23.2, "Li": 4.4, "Ac": 28.6, "Sb": 59.4}}, "ground_state": {"method": "r²SCAN+rVV10", "program": "our DFT code", "energy_above_hull_meV_per_atom": 0, "magnetic_order": "none"}, "run_times": {"this_property": ["Our DFT code, r²SCAN+rVV10 single point with Bader charges (6 atoms, 243 k-points): 24 s on 4 vCPUs (Intel Xeon)."]}}